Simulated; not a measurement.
{"formula": "AgB4O6F", "space_group": "C2", "property": "dielectric response", "method": {"name": "r²SCAN perturbation theory, at 0 K", "program": "dft", "known_error": "In our tests against measurements, in r²SCAN, electronic permittivities under 5, in transition metals' compounds, were typically 10% off (4 crystals), and static ones under 20 were 4% off (85, mostly measured at room temperature)."}, "notes": ["The indices and the reflectance, at normal incidence, hold well below the gap and above the vibrations, and the polarisability is by Clausius and Mossotti's relation. A single permittivity is a mean over directions, and the single index and the reflectance follow from the mean electronic permittivity. The principal indices are listed lowest first, and the birefringence is their spread.", "Tensors have x along a and y in the plane of a and b, and a Born tensor is that of the atom at its site's listed position, with a row for each direction of the field. An element's sites are numbered in the structure's order.", "The listed frequencies are harmonic, at Γ and transverse, with each degenerate set given once. Stability away from Γ wasn't calculated.", "The static permittivity is for a cell that keeps its shape, so it leaves out any part from a piezoelectric strain.", "The remaining notes are on the crystal's structure and ground state.", "r²SCAN puts Cu's and Ag's filled d levels too high, so such a compound's gap is typically 0.8 to 1.5 eV too narrow, and can close."], "values": {"static_permittivity": 5.11, "electronic_permittivity": 2.51, "ionic_permittivity": 2.6, "refractive_index": 1.58, "principal_refractive_indices": [1.475, 1.635, 1.636], "birefringence": 0.161, "reflectance_below_the_gap": 0.051, "electronic_polarisability_Å3_per_formula_unit": 11.1, "static_permittivity_tensor": [[5.28, 0, -0.09], [0, 5.25, 0], [-0.09, 0, 4.78]], "electronic_permittivity_tensor": [[2.67, 0, 0.04], [0, 2.68, 0], [0.04, 0, 2.18]], "born_charges_e": [{"site": "Ag", "mean": 1.39, "tensor": [[1.53, -0.03, 0.07], [0.02, 1.59, -0.11], [0.12, -0.08, 1.05]]}, {"site": "B1", "mean": 2.16, "tensor": [[2.61, -0.24, 0.3], [0.11, 2.97, -0.23], [0.27, -0.26, 0.9]]}, {"site": "B2", "mean": 2.21, "tensor": [[2.78, 0.29, 0.43], [0.39, 2.83, -0.24], [0.37, -0.17, 1.03]]}, {"site": "B3", "mean": 2.54, "tensor": [[2.83, 0.21, 0.06], [0.04, 2.36, 0.13], [0.07, -0.06, 2.42]]}, {"site": "B4", "mean": 2.35, "tensor": [[2.98, 0.33, -0.41], [-0.19, 3.03, 0.17], [-0.41, 0.09, 1.04]]}, {"site": "O1", "mean": -1.56, "tensor": [[-2.33, 0.15, -0.33], [0.18, -1.58, 0.03], [-0.35, 0.08, -0.78]]}, {"site": "O2", "mean": -1.59, "tensor": [[-2.02, -0.36, -0.27], [-0.29, -1.83, -0.3], [-0.31, -0.34, -0.9]]}, {"site": "O3", "mean": -1.64, "tensor": [[-1.89, 0.79, 0.11], [0.79, -2.24, 0.03], [0.11, 0.08, -0.77]]}, {"site": "O4", "mean": -1.55, "tensor": [[-1.54, -0.29, -0.14], [-0.3, -2.44, 0.24], [-0.09, 0.2, -0.66]]}, {"site": "O5", "mean": -1.64, "tensor": [[-1.59, -0.71, -0.04], [-0.66, -2.71, -0.06], [-0.05, -0.13, -0.62]]}, {"site": "O6", "mean": -1.63, "tensor": [[-2.6, 0.26, 0.42], [0.22, -1.38, 0.03], [0.45, -0.01, -0.9]]}, {"site": "F", "mean": -1.05, "tensor": [[-0.76, -0.01, -0.2], [0.03, -0.6, 0.07], [-0.19, 0.13, -1.8]]}], "infrared_active_frequencies_cm-1": [37, 37, 47, 57, 79, 79, 87, 89, 108, 109, 112, 118, 126, 145, 155, 184, 187, 197, 202, 312, 313, 343, 347, 404, 405, 431, 432, 446, 448, 539, 541, 588, 589, 606, 606, 616, 620, 648, 660, 673, 681, 699, 718, 763, 765, 866, 868, 903, 909, 931, 933, 1003, 1008, 1017, 1022, 1080, 1083, 1245, 1246, 1336, 1339, 1367, 1368, 1375, 1380, 1413, 1436, 1473, 1479], "permittivity_that_each_adds": [0.0, 0.04, 0.02, 0.57, 0.1, 0.02, 0.01, 0.02, 0.04, 0.35, 0.14, 0.17, 0.03, 0.04, 0.02, 0.0, 0.0, 0.0, 0.0, 0.0, 0.0, 0.0, 0.0, 0.0, 0.0, 0.0, 0.01, 0.0, 0.0, 0.0, 0.0, 0.01, 0.01, 0.03, 0.0, 0.01, 0.01, 0.01, 0.0, 0.0, 0.02, 0.08, 0.0, 0.01, 0.0, 0.0, 0.01, 0.01, 0.04, 0.06, 0.0, 0.03, 0.04, 0.05, 0.03, 0.1, 0.0, 0.24, 0.0, 0.03, 0.0, 0.0, 0.11, 0.01, 0.02, 0.01, 0.01, 0.02, 0.0], "other_optical_frequencies_cm-1": [], "highest_polar_longitudinal_frequency_cm-1": 1550}, "structure": {"cell": {"a": 11.402, "b": 6.558, "c": 7.847, "beta": 109.31}, "sites": [["Ag", "4c", 0.1473, 0, 0.2229], ["B", "4c", 0.0604, 0.3124, 0.8246], ["B", "4c", 0.0968, 0.6654, 0.7868], ["B", "4c", 0.12, 0.5416, 0.2919], ["B", "4c", 0.1935, 0.0142, 0.8103], ["O", "4c", 0.0259, 0.7049, 0.2621], ["O", "4c", 0.0622, 0.3484, 0.2103], ["O", "4c", 0.0995, 0.1132, 0.8526], ["O", "4c", 0.1419, 0.468, 0.8283], ["O", "4c", 0.1873, 0.8058, 0.7982], ["O", "4c", 0.2127, 0.617, 0.2182], ["F", "4c", 0.1742, 0.5094, 0.4796]], "relaxed_in": "r²SCAN", "starting_structure": "a guess, made by putting other elements into another crystal's structure, and relaxing or resizing it with learned potentials"}, "ground_state": {"method": "r²SCAN", "program": "dft", "energy_above_hull_meV_per_atom": 1, "magnetic_order": "none"}, "notes_on_the_results": {"notes": ["Light that passes straight through the layers has indices of 1.634 and 1.636, which differ by 0.002.", "For a field straight across the layers the static permittivity is 4.78. Of the 2.60 that the ions add to the mean permittivity, 0.57 comes from the vibration at 57 cm⁻¹ (kinetic energy 52% Ag, 30% O and 11% B), 0.35 from that at 109 cm⁻¹ (53% Ag, 28% O and 11% B) and 0.24 from that at 1245 cm⁻¹ (58% B and 42% O). The polar vibrations' mean frequency, weighted by what each adds and taken over inverse squares, is 99 cm⁻¹. That leaves out those under 57 cm⁻¹, which together add only 0.06.", "The lowest optical vibration's kinetic energy is 52% Ag, 33% O and 14% B, and the highest one's 69% B and 31% O."]}, "run_times": {"this_property": ["r²SCAN DFPT Γ-point phonons, permittivity and Born charges with their ground state (24 atoms, 30 k-points, further k-points of its own for the field's response): 52 s on 16 vCPUs (AMD EPYC)."]}}